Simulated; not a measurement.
{"formula": "ZnBeSe2", "space_group": "Pna2_1", "property": "infrared spectrum", "method": {"name": "r²SCAN, from the harmonic vibrations at Γ and the Born charges", "program": "dft", "known_error": "In our tests of r²SCAN on 200 measured infrared and Raman lines of 41 crystals, half of the frequencies were within 1.6% and nine in ten within 7%, soft ones worst, but no intensity was compared with a measurement."}, "notes": ["By symmetry, the optical modes are 12A2, seen in Raman spectra alone; and 11A1 + 11B1 + 11B2, seen in both Raman and infrared spectra.", "Only a few kinds of bond are examined in naming a mode's motion, so it may also stretch others.", "The lines are at their harmonic, transverse frequencies. Stability away from Γ wasn't calculated. Intensities are areas, averaged over directions and for a mole of the formula as it's written. A relative one has the largest as 100, and is null where symmetry forbids the line. Brackets give the direction of the field that is absorbed. Only the main shares of the kinetic energy are given.", "The remaining notes are on the crystal's structure and ground state.", "The gap in r²SCAN is typically 20 to 30% too narrow, by our tests."], "caution": "Some of these results are doubtful; see the notes after them.", "values": {"infrared_active_lines": 33, "strongest_line_cm-1": 446, "its_intensity_km_per_mol": 228, "total_intensity_km_per_mol": 1336, "highest_polar_longitudinal_frequency_cm-1": 528, "lines": [{"frequency_cm-1": 70, "symmetry": "A1 (∥ c)", "relative_intensity": 0, "raman_active": true, "kinetic_energy": "Se 52%, Zn 47%"}, {"frequency_cm-1": 70, "symmetry": "B1 (∥ a)", "relative_intensity": 0, "raman_active": true, "kinetic_energy": "Se 57%, Zn 41%"}, {"frequency_cm-1": 70, "symmetry": "A2", "relative_intensity": null, "raman_active": true, "kinetic_energy": "Se 56%, Zn 42%"}, {"frequency_cm-1": 89, "symmetry": "A1 (∥ c)", "relative_intensity": 0, "raman_active": true, "kinetic_energy": "Zn 53%, Se 46%"}, {"frequency_cm-1": 89, "symmetry": "A2", "relative_intensity": null, "raman_active": true, "kinetic_energy": "Zn 58%, Se 42%"}, {"frequency_cm-1": 98, "symmetry": "B2 (∥ b)", "relative_intensity": 0, "raman_active": true, "kinetic_energy": "Zn 52%, Se 47%"}, {"frequency_cm-1": 98, "symmetry": "B1 (∥ a)", "relative_intensity": 0, "raman_active": true, "kinetic_energy": "Se 54%, Zn 44%"}, {"frequency_cm-1": 111, "symmetry": "A2", "relative_intensity": null, "raman_active": true, "kinetic_energy": "Se 53%, Zn 45%"}, {"frequency_cm-1": 111, "symmetry": "B2 (∥ b)", "relative_intensity": 0, "raman_active": true, "kinetic_energy": "Zn 62%, Se 36%"}, {"frequency_cm-1": 121, "symmetry": "A1 (∥ c)", "relative_intensity": 0, "raman_active": true, "kinetic_energy": "Se 79%"}, {"frequency_cm-1": 130, "symmetry": "A2", "relative_intensity": null, "raman_active": true, "kinetic_energy": "Se 82%"}, {"frequency_cm-1": 132, "symmetry": "B1 (∥ a)", "relative_intensity": 6, "raman_active": true, "kinetic_energy": "Se 61%, Zn 33%"}, {"frequency_cm-1": 141, "symmetry": "A1 (∥ c)", "relative_intensity": 9, "raman_active": true, "kinetic_energy": "Se 67%, Zn 28%"}, {"frequency_cm-1": 150, "symmetry": "B2 (∥ b)", "relative_intensity": 6, "raman_active": true, "kinetic_energy": "Se 67%, Zn 28%"}, {"frequency_cm-1": 158, "symmetry": "B1 (∥ a)", "relative_intensity": 1, "raman_active": true, "kinetic_energy": "Se 81%, Zn 16%"}, {"frequency_cm-1": 159, "symmetry": "A2", "relative_intensity": null, "raman_active": true, "kinetic_energy": "Se 80%, Zn 18%"}, {"frequency_cm-1": 182, "symmetry": "A2", "relative_intensity": null, "raman_active": true, "kinetic_energy": "Se 91%"}, {"frequency_cm-1": 184, "symmetry": "B2 (∥ b)", "relative_intensity": 1, "raman_active": true, "kinetic_energy": "Se 96%"}, {"frequency_cm-1": 186, "symmetry": "A1 (∥ c)", "relative_intensity": 0, "raman_active": true, "kinetic_energy": "Se 98%"}, {"frequency_cm-1": 199, "symmetry": "B2 (∥ b)", "relative_intensity": 1, "raman_active": true, "kinetic_energy": "Se 95%"}, {"frequency_cm-1": 203, "symmetry": "B1 (∥ a)", "relative_intensity": 0, "raman_active": true, "kinetic_energy": "Se 79%, Zn 21%"}, {"frequency_cm-1": 207, "symmetry": "A1 (∥ c)", "relative_intensity": 7, "raman_active": true, "kinetic_energy": "Zn 53%, Se 47%"}, {"frequency_cm-1": 209, "symmetry": "B2 (∥ b)", "relative_intensity": 29, "raman_active": true, "kinetic_energy": "Se 52%, Zn 47%"}, {"frequency_cm-1": 211, "symmetry": "A2", "relative_intensity": null, "raman_active": true, "kinetic_energy": "Se 57%, Zn 43%"}, {"frequency_cm-1": 212, "symmetry": "B1 (∥ a)", "relative_intensity": 1, "raman_active": true, "kinetic_energy": "Zn 51%, Se 49%"}, {"frequency_cm-1": 214, "symmetry": "A1 (∥ c)", "relative_intensity": 3, "raman_active": true, "kinetic_energy": "Se 58%, Zn 42%"}, {"frequency_cm-1": 218, "symmetry": "B1 (∥ a)", "relative_intensity": 18, "raman_active": true, "kinetic_energy": "Se 66%, Zn 34%"}, {"frequency_cm-1": 219, "symmetry": "A1 (∥ c)", "relative_intensity": 21, "raman_active": true, "kinetic_energy": "Se 66%, Zn 34%"}, {"frequency_cm-1": 221, "symmetry": "B2 (∥ b)", "relative_intensity": 0, "raman_active": true, "kinetic_energy": "Se 58%, Zn 41%"}, {"frequency_cm-1": 222, "symmetry": "A2", "relative_intensity": null, "raman_active": true, "kinetic_energy": "Se 62%, Zn 38%"}, {"frequency_cm-1": 226, "symmetry": "B1 (∥ a)", "relative_intensity": 7, "raman_active": true, "kinetic_energy": "Se 68%, Zn 32%"}, {"frequency_cm-1": 226, "symmetry": "A2", "relative_intensity": null, "raman_active": true, "kinetic_energy": "Se 63%, Zn 37%"}, {"frequency_cm-1": 228, "symmetry": "B2 (∥ b)", "relative_intensity": 1, "raman_active": true, "kinetic_energy": "Se 68%, Zn 32%"}, {"frequency_cm-1": 445, "symmetry": "B2 (∥ b)", "relative_intensity": 9, "raman_active": true, "kinetic_energy": "Be 94%", "motion": "stretches Be–Se"}, {"frequency_cm-1": 446, "symmetry": "B1 (∥ a)", "relative_intensity": 100, "raman_active": true, "kinetic_energy": "Be 91%", "motion": "stretches Be–Se"}, {"frequency_cm-1": 453, "symmetry": "A1 (∥ c)", "relative_intensity": 34, "raman_active": true, "kinetic_energy": "Be 94%", "motion": "stretches Be–Se"}, {"frequency_cm-1": 455, "symmetry": "A1 (∥ c)", "relative_intensity": 38, "raman_active": true, "kinetic_energy": "Be 92%", "motion": "stretches Be–Se"}, {"frequency_cm-1": 457, "symmetry": "A2", "relative_intensity": null, "raman_active": true, "kinetic_energy": "Be 92%", "motion": "stretches Be–Se"}, {"frequency_cm-1": 468, "symmetry": "A2", "relative_intensity": null, "raman_active": true, "kinetic_energy": "Be 95%", "motion": "stretches Be–Se"}, {"frequency_cm-1": 475, "symmetry": "A1 (∥ c)", "relative_intensity": 96, "raman_active": true, "kinetic_energy": "Be 95%", "motion": "stretches Be–Se"}, {"frequency_cm-1": 479, "symmetry": "B2 (∥ b)", "relative_intensity": 65, "raman_active": true, "kinetic_energy": "Be 96%", "motion": "stretches Be–Se"}, {"frequency_cm-1": 483, "symmetry": "B1 (∥ a)", "relative_intensity": 39, "raman_active": true, "kinetic_energy": "Be 95%", "motion": "stretches Be–Se"}, {"frequency_cm-1": 500, "symmetry": "B2 (∥ b)", "relative_intensity": 72, "raman_active": true, "kinetic_energy": "Be 96%", "motion": "stretches Be–Se"}, {"frequency_cm-1": 505, "symmetry": "A2", "relative_intensity": null, "raman_active": true, "kinetic_energy": "Be 97%", "motion": "stretches Be–Se"}, {"frequency_cm-1": 511, "symmetry": "B1 (∥ a)", "relative_intensity": 20, "raman_active": true, "kinetic_energy": "Be 96%", "motion": "stretches Be–Se"}]}, "structure": {"cell": {"a": 6.584, "b": 7.651, "c": 6.283}, "sites": [["Zn", "4a", 0.0872, 0.1239, 0], ["Be", "4a", 0.0776, 0.6255, 0.0015], ["Se", "4a", 0.0683, 0.6108, 0.6435], ["Se", "4a", 0.0976, 0.1392, 0.6108]], "relaxed_in": "r²SCAN", "starting_structure": "a calculated one from the Alexandria database"}, "ground_state": {"method": "r²SCAN", "program": "dft", "energy_above_hull_meV_per_atom": 13, "magnetic_order": "none"}, "notes_on_the_results": {"notes": ["The second strongest line, at 475 cm⁻¹, is 96% as strong as the strongest, so a small error could make them change places.", "The Born charges, as means over directions and each element's atoms, are 1.98 for Zn, 1.67 for Be and −1.83 for Se."]}, "run_times": {"this_property": ["r²SCAN DFPT Γ-point phonons, permittivity and Born charges with their ground state (16 atoms, 36 k-points, further k-points of its own for the field's response): 71 s on 16 vCPUs (AMD EPYC)."]}}